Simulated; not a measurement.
{"formula": "Hf4Zr2Ga3N3", "space_group": "C2/c", "property": "orbital make-up of the electronic states", "method": {"name": "r²SCAN, with Löwdin's projections of the states", "program": "our DFT code", "known_error": "In our tests on 61 crystals, our DFT code and VASP agreed within 0.05 eV on a centre and 1 point on a share nine times in ten, but another choice of orbitals often changes a share by 10 to 60% of itself, and typically moves a centre by 0.1 eV, or by 0.3 for an early metal's d and 0.7 for a metal's p."}, "notes": ["Our DFT code projects the states on free atoms' orbitals, made orthogonal by Löwdin's method, and our own script averages over energy, so counts and shares are approximate.", "A shell's centre is the mean energy of the middle 80% of its filled states, over all its element's atoms, and its marks are the means around their 10% and 90% points. Its count includes its share of the bonds, so a formally empty shell has one too.", "What a shell has below the lowest energy that is counted, as in the 2s bands of N, O and F, is left out, so its count can be short.", "Energies are from the Fermi level, and states are counted down to −12 eV, or −17 for Ga 4s. A shell may have gaps between its marks, so its centre is a mean and needn't be a level. Weight in a distant band can pull a mark far out, and the centre too.", "Densities of states are of both spins, and are converged to about 5%, except beside narrow peaks and in dips. Those at the Fermi level are averaged over about 0.1 eV, so beside a steep edge they take in its tail.", "The rest of the states lies in shells that aren't named, such as most elements' outer s, or in no orbital, as between the atoms. Most metals' empty p shells aren't projected on, so their neighbours' counts and shares take in part of that weight.", "These states are calculated without spin–orbit coupling, which would split Hf 5d."], "values": {"filled_shells": {"Hf 5d": {"electrons_per_atom": 2.7, "centre_eV": -3.22, "lower_mark_eV": -6.6, "upper_mark_eV": -0.6}, "Zr 4d": {"electrons_per_atom": 2.8, "centre_eV": -2.88, "lower_mark_eV": -6.4, "upper_mark_eV": -0.6}, "Ga 4s": {"electrons_per_atom": 1.2, "centre_eV": -6.46, "lower_mark_eV": -8.9, "upper_mark_eV": -3.6}, "Ga 4p": {"electrons_per_atom": 2.2, "centre_eV": -2.75, "lower_mark_eV": -6.9, "upper_mark_eV": -1.1}, "N 2p": {"electrons_per_atom": 4.0, "centre_eV": -5.73, "lower_mark_eV": -6.9, "upper_mark_eV": -4.5}}, "states_at_the_fermi_level_per_eV_per_atom": 0.33, "mean_states_per_eV_per_atom_in_ranges_from_the_fermi_level": {"−1.5 to 0 eV": 0.34, "−0.3 to 0 eV": 0.28, "0 to 0.3 eV": 0.3, "0 to 1.5 eV": 0.42}, "shares_at_the_fermi_level_percent": {"Hf 5d": 48, "Zr 4d": 28, "Ga 4p": 15, "N 2p": 4, "Ga 4s": 1, "the rest": 4}, "states_at_the_fermi_level_per_eV_per_atom_of_its_element": {"Hf 5d": 0.47, "Zr 4d": 0.55, "Ga 4s": 0.013, "Ga 4p": 0.2, "N 2p": 0.051}}, "structure": {"cell": {"a": 9.679, "b": 5.59, "c": 14.216, "beta": 103.12}, "sites": [["Hf", "8f", 0.1131, 0.0857, 0.0895], ["Hf", "8f", 0.2214, 0.0823, 0.4105], ["Zr", "8f", 0.0508, 0.4174, 0.9051], ["Ga", "4e", 0, 0.9376, 0.25], ["Ga", "8f", 0.1772, 0.4062, 0.2506], ["N", "4c", 0.25, 0.25, 0], ["N", "8f", 0.0848, 0.2458, 0.5]], "relaxed_in": "r²SCAN", "starting_structure": "a calculated one from the Open Quantum Materials Database"}, "ground_state": {"method": "r²SCAN", "program": "our DFT code", "energy_above_hull_meV_per_atom": 64, "magnetic_order": "none"}, "notes_on_the_results": {"notes": ["Within 1.5 eV of the Fermi level the density of states, per eV and atom and averaged over about 0.1 eV, is highest (0.51) at +1.00 eV. Within 1.5 eV of the Fermi level it is lowest (0.26) at −0.60 eV."]}, "run_times": {"this_property": ["Our DFT code, r²SCAN single point with density of states (24 atoms, 192 k-points, 980-point k-mesh for the density of states): 89 s on 16 vCPUs (AMD EPYC)."]}}